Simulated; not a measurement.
{"formula": "FeNi3Al4", "space_group": "P4/mmm", "property": "altermagnetism and spin splitting", "method": {"name": "r²SCAN", "program": "dft", "known_error": "Its classing of a given order agreed with a second analysis for all 137 antiferromagnets in our tests, so it is as sure as the calculated order and structure."}, "notes": ["In the calculated order, spins are opposed in half of the Fe–Fe pairs at 2.85 Å and in all at 4.03 Å. The real crystal's pattern can be another.", "The remaining notes are on the crystal's structure and ground state.", "r²SCAN puts the magnetic metals Cr, Fe and Co too low in energy beside many of their compounds, so one that has been made can seem unstable, most of all where that element is among its competing phases.", "r²SCAN can give a metal moments that are too large, or that the real one lacks, and can choose the wrong order."], "caution": "The crystal's structure or ground state is in some doubt; see the notes after the results.", "structure": {"cell": {"a": 2.849, "c": 11.797}, "sites": [["Fe", "1a", 0, 0, 0], ["Ni", "1b", 0, 0, 0.5], ["Ni", "2g", 0, 0, 0.2559], ["Al", "2h", 0.5, 0.5, 0.1333], ["Al", "2h", 0.5, 0.5, 0.3782]], "relaxed_in": "r²SCAN", "starting_structure": "a calculated one from the Alexandria database"}, "values": {"is_altermagnet": false, "largest_spin_moment_within_a_sphere_μB": 2.3}, "ground_state": {"method": "r²SCAN", "program": "dft", "energy_above_hull_meV_per_atom": 26, "magnetic_order": "antiferromagnetic"}, "notes_on_the_results": {"notes": ["It isn't an altermagnet, since a translation takes one spin's atoms to the other's, which makes the two spins' bands the same at every k-point. None of the orders that were searched is one.", "The remaining notes are on the crystal's structure and ground state.", "In its magnetic order, a distortion strains the crystal by up to 1.7%, which is averaged out in the structure that is given."]}}